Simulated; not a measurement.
{"material": "amorphous SiO₂/largely crystalline HfO₂ with an oxide layer of 50% La and 50% Th", "family": "dipole layers between amorphous silica and largely crystalline hafnia", "design": {"dopant": "Th", "codopant": "La", "share": 50}, "added_cations_1e14_per_cm2": {"La": 3.63, "Th": 3.63}, "method": "Learned potentials made this structure. NEP89 quenched the two films, and PET-MAD relaxed them, and then, with every mass set to 25 u, melted the middle of the stack at 5000 K, held it at 3200 K for 4.5 ps, cooled it to 1400 K in 9 ps and then to 100 K, and relaxed it. r²SCAN at 500 eV (PAW, Γ point, dipole correction) then relaxed it for up to 12 steps, towards 0.12 eV/Å. Atoms tagged 0 stayed where the potentials put them, and those tagged 2 moved as one body. The undoped stacks' and crystalline oxides' values were calculated beforehand in the DFT code, with the same PAW files. A threshold shift is the vacuum step of a blank, which is the same stack with a layer of HfO₂, less this stack's.", "check_against_measurements": "This method missed its check: for six elements, differences between mean shifts were 0.32 V off, where 0.25 was allowed and predicting no change gives 0.44. That supports a large change's direction, and not its size. The other quantities are unchecked. No measured shift was compared for Th.", "limits": "There is no silicon channel, gate metal or fixed charge, and the layer was put at the interface by hand. The potentials have no explicit long-range electrostatics. PET-MAD's energies favour large dipoles more than r²SCAN's do, so it probably exaggerates differences between layers. The slab's free faces can set its gap. The melt's height is fixed by an assumed volume for each oxide, which the added thickness mostly repeats.", "note": "This is one small glass. Its step scatters from glass to glass by 0.6 to 1.2 V, depending on the layer, so only the mean of many is a prediction. A state's shares are as the DFT code divides it among the atoms, and another division would give other shares.", "zero_of_the_shifts": "The blank only adds HfO₂ to HfO₂, which should shift nothing, yet its vacuum step lies 0.26 ± 0.05 V from that of the stack with no layer, for an unknown cause. So the zero of these shifts is unsure by about that much, and those from the blank were mostly more negative than the measured ones.", "threshold_shift_of_all_cells_V": {"mean": -0.472, "standard_error": 0.069, "cells": 128, "mean_from_the_stack_with_no_layer": -0.207}, "r2SCAN": {"vacuum_step_hafnia_less_silica_eV": -1.175, "slab_gap_eV": 4.221, "highest_filled_state_shares": {"O": 0.95, "Si": 0.0, "Hf": 0.05, "Th": 0.0, "La": 0.0}, "lowest_empty_state_shares": {"O": 0.48, "Si": 0.0, "Hf": 0.42, "Th": 0.06, "La": 0.04}, "threshold_shift_V": -0.395, "largest_force_left_eV_per_angstrom": 0.099, "dopants": {"La": {"effective_coordination_number": 5.46, "oxygen_bond_angstrom": 2.426, "share_of_its_oxygens_on_Si": 0.47, "share_of_its_oxygens_on_Hf": 0.42}, "Th": {"effective_coordination_number": 6.12, "oxygen_bond_angstrom": 2.363, "share_of_its_oxygens_on_Si": 0.16, "share_of_its_oxygens_on_Hf": 0.79}}, "Si_O_Si_bridges": 41, "oxygens_on_one_Si": 14, "O_O_bonds": 0}, "structure_from_the_learned_potentials": {"cell_angstrom": [10.5, 10.5, 30.0], "elements": "O Si Si O O Si Si O O Si O O O O O O Si Si O O O O O Si O O O O O Si O O Si Si Si O O O O O Si O Si O O Si O Si O O O O O O Si Si Si O Si O Si O O O O O Si Si Si O O O O O O O Hf O O Hf Hf O Hf O Hf O O Hf O O O Hf O O Hf O Hf O O Hf O O O O Hf O O O Hf Hf O O O Hf O Hf O Hf O O O Hf O Hf O Hf O O O Hf O O Hf O O Hf O Hf O O O Hf O O O Th O La O O Th La O O O La O O O O O Th O La Th O", "tags": "0111011010010010000011001111000001011000110100110100011000110100110110001221211212112121121222211112112222122112222121112112211212111221221121221111111111111111111111", "positions_angstrom": [[3.617, 1.126, 7.621], [1.364, 1.942, 11.102], [8.287, 1.014, 12.082], [8.175, 1.082, 10.477], [2.63, 7.328, 5.794], [5.661, 5.504, 12.585], [1.659, 1.056, 16.986], [6.095, 4.151, 6.031], [5.858, 1.389, 18.688], [1.507, 3.139, 6.417], [9.418, 0.23, 6.248], [2.233, 8.329, 10.331], [2.141, 4.634, 6.178], [0.182, 6.115, 6.24], [6.015, 2.778, 10.381], [10.441, 2.784, 6.084], [6.279, 2.517, 6.221], [1.749, 6.162, 6.57], [7.219, 9.412, 7.099], [8.988, 1.961, 8.171], [0.035, 4.907, 13.549], [9.407, 7.668, 13.41], [2.459, 2.173, 5.52], [8.832, 9.543, 7.2], [5.715, 6.014, 11.013], [1.494, 8.722, 12.765], [7.974, 7.452, 11.164], [1.101, 3.521, 11.468], [9.32, 8.074, 6.804], [2.61, 7.685, 8.89], [4.846, 8.746, 6.561], [6.202, 2.205, 7.82], [6.778, 5.261, 7.021], [8.124, 8.274, 12.602], [9.443, 6.507, 7.176], [0.199, 1.256, 10.191], [6.965, 1.874, 12.618], [1.699, 2.822, 8.012], [9.465, 6.393, 8.807], [7.808, 2.2, 5.769], [0.446, 4.924, 11.99], [4.898, 8.43, 11.339], [3.26, 8.761, 6.337], [10.346, 7.894, 10.76], [5.09, 1.649, 5.505], [9.194, 1.832, 6.546], [2.702, 1.763, 10.143], [1.254, 7.745, 11.519], [9.324, 9.931, 8.699], [9.626, 5.328, 11.115], [3.969, 6.852, 9.203], [2.619, 8.9, 7.815], [6.53, 4.688, 8.521], [1.715, 1.151, 12.478], [5.601, 2.508, 11.906], [3.077, 2.262, 8.648], [6.088, 8.315, 7.467], [6.265, 6.781, 6.977], [9.274, 6.744, 10.397], [3.274, 1.46, 16.99], [3.602, 1.123, 5.99], [4.092, 2.877, 20.32], [8.343, 5.433, 6.677], [1.749, 6.509, 8.178], [8.482, 9.89, 12.369], [6.94, 8.362, 13.715], [5.746, 3.326, 8.898], [9.338, 0.927, 9.373], [5.199, 7.37, 10.195], [5.972, 8.356, 9.1], [3.092, 10.142, 5.487], [4.138, 3.494, 8.748], [1.1, 1.523, 15.537], [0.258, 7.948, 22.489], [0.306, 9.699, 24.444], [8.0, 7.096, 15.846], [1.672, 9.697, 22.969], [1.274, 2.543, 20.814], [8.994, 4.032, 19.232], [6.921, 2.691, 22.988], [7.874, 9.318, 15.711], [5.51, 0.946, 22.499], [5.919, 6.847, 15.044], [4.297, 9.288, 19.843], [9.513, 4.442, 24.08], [1.704, 9.767, 20.785], [8.365, 9.695, 24.509], [4.992, 4.746, 20.512], [1.628, 6.357, 20.832], [8.032, 4.44, 22.701], [8.942, 4.659, 15.801], [6.921, 6.192, 22.987], [3.108, 9.696, 24.504], [8.367, 6.195, 24.509], [1.672, 2.696, 22.967], [6.65, 2.504, 20.888], [5.822, 7.928, 20.387], [4.206, 6.629, 20.206], [0.937, 1.522, 18.352], [6.924, 9.693, 22.983], [1.714, 9.898, 17.013], [7.199, 7.838, 18.927], [5.551, 2.691, 24.46], [5.505, 4.44, 22.501], [1.671, 6.198, 22.969], [2.787, 7.948, 22.685], [3.238, 4.268, 15.649], [8.035, 7.943, 22.696], [9.511, 7.944, 24.079], [8.22, 9.615, 19.232], [6.59, 6.088, 20.921], [5.507, 7.936, 22.501], [8.366, 2.69, 24.513], [9.513, 0.944, 24.078], [5.552, 6.189, 24.46], [2.7, 5.886, 16.63], [0.255, 4.446, 22.488], [5.055, 1.189, 20.45], [3.586, 10.34, 14.718], [10.178, 9.301, 19.067], [0.308, 2.697, 24.445], [0.48, 0.827, 20.212], [9.923, 6.574, 18.206], [4.254, 4.445, 24.082], [5.55, 9.693, 24.45], [2.605, 7.981, 20.167], [3.024, 4.795, 18.28], [2.789, 0.945, 22.683], [7.784, 10.19, 17.484], [4.254, 7.944, 24.082], [2.224, 7.633, 18.235], [6.969, 5.445, 13.603], [7.694, 2.532, 19.148], [2.785, 4.449, 22.685], [0.307, 6.195, 24.446], [9.744, 6.241, 14.841], [0.26, 0.951, 22.487], [4.255, 0.944, 24.08], [5.925, 5.373, 16.451], [8.954, 1.047, 19.816], [8.038, 0.943, 22.693], [0.36, 8.195, 17.495], [3.108, 2.696, 24.496], [3.108, 6.198, 24.501], [0.906, 6.601, 15.966], [7.922, 5.603, 17.755], [4.685, 6.419, 13.498], [3.638, 9.786, 12.392], [6.811, 9.747, 20.802], [5.53, 2.547, 15.224], [4.002, 9.519, 16.657], [3.221, 2.325, 14.308], [6.153, 4.317, 18.978], [1.525, 6.155, 11.776], [7.408, 2.982, 17.168], [0.136, 10.446, 13.973], [5.137, 3.93, 12.548], [9.888, 8.949, 15.894], [3.934, 7.291, 16.007], [4.453, 1.5, 12.338], [8.24, 0.622, 14.949], [7.733, 2.833, 14.914], [9.469, 1.729, 12.88], [0.767, 4.542, 19.773], [4.855, 3.333, 17.257], [5.948, 8.762, 16.036]]}, "structure_after_r2SCAN": {"cell_angstrom": [10.5, 10.5, 30.0], "elements": "O Si Si O O Si Si O O Si O O O O O O Si Si O O O O O Si O O O O O Si O O Si Si Si O O O O O Si O Si O O Si O Si O O O O O O Si Si Si O Si O Si O O O O O Si Si Si O O O O O O O Hf O O Hf Hf O Hf O Hf O O Hf O O O Hf O O Hf O Hf O O Hf O O O O Hf O O O Hf Hf O O O Hf O Hf O Hf O O O Hf O Hf O Hf O O O Hf O O Hf O O Hf O Hf O O O Hf O O O Th O La O O Th La O O O La O O O O O Th O La Th O", "tags": "0111011010010010000011001111000001011000110100110100011000110100110110001221211212112121121222211112112222122112222121112112211212111221221121221111111111111111111111", "positions_angstrom": [[3.617, 1.126, 7.621], [1.341, 1.926, 11.065], [8.25, 0.961, 12.046], [8.142, 1.052, 10.446], [2.63, 7.328, 5.794], [5.624, 5.44, 12.513], [1.521, 1.034, 16.847], [6.095, 4.151, 6.031], [5.719, 1.29, 18.451], [1.507, 3.139, 6.417], [9.418, 0.23, 6.248], [2.213, 8.302, 10.338], [2.141, 4.634, 6.178], [0.182, 6.115, 6.24], [6.032, 2.744, 10.356], [10.441, 2.784, 6.084], [6.279, 2.517, 6.221], [1.749, 6.162, 6.57], [7.219, 9.412, 7.099], [8.988, 1.961, 8.171], [-0.029, 4.859, 13.519], [9.331, 7.555, 13.301], [2.459, 2.173, 5.52], [8.832, 9.543, 7.2], [5.699, 5.967, 10.955], [1.444, 8.668, 12.76], [7.92, 7.427, 11.07], [1.089, 3.498, 11.453], [9.32, 8.074, 6.804], [2.61, 7.685, 8.89], [4.846, 8.746, 6.561], [6.202, 2.205, 7.82], [6.778, 5.261, 7.021], [8.078, 8.225, 12.516], [9.443, 6.507, 7.176], [0.183, 1.246, 10.16], [6.906, 1.785, 12.575], [1.699, 2.822, 8.012], [9.465, 6.393, 8.807], [7.808, 2.2, 5.769], [0.4, 4.889, 11.968], [4.928, 8.402, 11.348], [3.26, 8.761, 6.337], [10.316, 7.866, 10.746], [5.09, 1.649, 5.505], [9.194, 1.832, 6.546], [2.686, 1.746, 10.126], [1.214, 7.7, 11.508], [9.324, 9.931, 8.699], [9.587, 5.286, 11.083], [3.969, 6.852, 9.203], [2.619, 8.9, 7.815], [6.53, 4.688, 8.521], [1.668, 1.108, 12.426], [5.566, 2.446, 11.857], [3.077, 2.262, 8.648], [6.088, 8.315, 7.467], [6.265, 6.781, 6.977], [9.248, 6.713, 10.382], [3.138, 1.385, 16.933], [3.602, 1.123, 5.99], [3.929, 2.781, 20.044], [8.343, 5.433, 6.677], [1.749, 6.509, 8.178], [8.469, 9.84, 12.319], [6.878, 8.322, 13.6], [5.746, 3.326, 8.898], [9.32, 0.92, 9.362], [5.204, 7.358, 10.188], [5.972, 8.356, 9.1], [3.092, 10.142, 5.487], [4.138, 3.494, 8.748], [1.005, 1.571, 15.412], [-0.014, 7.917, 22.26], [0.034, 9.668, 24.214], [7.859, 7.061, 15.756], [1.4, 9.666, 22.74], [1.058, 2.519, 20.615], [8.789, 3.972, 19.094], [6.649, 2.659, 22.758], [7.764, 9.292, 15.568], [5.238, 0.914, 22.27], [5.828, 6.827, 14.946], [4.118, 9.314, 19.544], [9.241, 4.41, 23.85], [1.522, 9.763, 20.589], [8.093, 9.664, 24.28], [4.692, 4.721, 20.186], [1.383, 6.355, 20.613], [7.76, 4.409, 22.471], [8.833, 4.644, 15.727], [6.649, 6.16, 22.758], [2.836, 9.664, 24.274], [8.095, 6.164, 24.28], [1.4, 2.665, 22.737], [6.471, 2.37, 20.683], [5.62, 7.905, 20.171], [3.976, 6.689, 20.086], [0.736, 1.505, 18.168], [6.652, 9.661, 22.753], [1.534, 9.875, 16.82], [7.034, 7.794, 18.736], [5.279, 2.66, 24.23], [5.234, 4.409, 22.272], [1.399, 6.166, 22.739], [2.515, 7.917, 22.456], [3.088, 4.199, 15.654], [7.764, 7.911, 22.466], [9.239, 7.912, 23.85], [8.09, 9.536, 19.083], [6.332, 6.057, 20.672], [5.235, 7.905, 22.271], [8.094, 2.659, 24.283], [9.241, 0.913, 23.848], [5.28, 6.158, 24.23], [2.688, 5.877, 16.591], [-0.016, 4.415, 22.258], [4.875, 1.087, 20.204], [3.434, 10.332, 14.625], [10.042, 9.213, 18.91], [0.036, 2.666, 24.215], [0.289, 0.792, 20.016], [9.784, 6.514, 18.077], [3.982, 4.414, 23.852], [5.279, 9.662, 24.221], [2.398, 7.967, 20.007], [3.314, 4.869, 18.274], [2.518, 0.914, 22.454], [7.699, 10.133, 17.351], [3.982, 7.913, 23.852], [2.132, 7.612, 18.055], [6.926, 5.394, 13.519], [7.52, 2.443, 18.974], [2.514, 4.418, 22.456], [0.035, 6.164, 24.216], [9.665, 6.209, 14.789], [-0.012, 0.919, 22.258], [3.984, 0.912, 23.85], [5.818, 5.331, 16.328], [8.78, 0.964, 19.655], [7.766, 0.912, 22.463], [0.249, 8.118, 17.339], [2.837, 2.665, 24.266], [2.837, 6.167, 24.271], [0.862, 6.522, 15.898], [7.74, 5.592, 17.659], [4.614, 6.336, 13.405], [3.568, 9.743, 12.327], [6.596, 9.715, 20.589], [5.418, 2.503, 15.073], [3.878, 9.498, 16.585], [3.129, 2.312, 14.169], [6.032, 4.201, 18.834], [1.483, 6.112, 11.755], [7.287, 2.91, 17.002], [0.101, 10.415, 13.937], [5.1, 3.868, 12.486], [9.77, 8.799, 15.723], [3.864, 7.258, 15.888], [4.4, 1.445, 12.235], [8.208, 0.59, 14.868], [7.664, 2.833, 14.808], [9.423, 1.71, 12.822], [0.436, 4.519, 19.67], [4.756, 3.218, 17.118], [5.821, 8.787, 15.863]]}, "run_times": ["melt and quench of 2 cells with the learned potential PET-MAD, 64 runs (166 atoms): 2,621 to 6,286 s each on 4 vCPUs (AMD EPYC, Intel Xeon).", "r²SCAN relaxation, 128 runs (166 atoms): 142 to 2,035 s each on 16 vCPUs (AMD EPYC, Intel Xeon).", "HSE06 single point, 4 runs (166 atoms): 445 to 639 s each on 16 vCPUs (AMD EPYC)."]}